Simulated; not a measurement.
{"formula": "Zn3(HPO4)(SeO3)2·H2O", "space_group": "P-1", "property": "band gap", "method": {"name": "HSE06, without phonons or spin–orbit coupling, but for the values that name the coupling", "program": "dft"}, "notes": ["HSE06's band edges were sought on its k-mesh, at points where the ground state's bands lie at or near their edges, and where its own levels pointed to a narrower gap. So a place that symmetry doesn't fix is usually taken from those bands, and is only rough.", "Coordinates of k are in the reciprocal axes of the conventional cell."], "values": {"band_gap_eV": 6.16, "gap_type": "indirect, but nearly direct", "valence_top_at": "zone-boundary point k = (0, 0.5, 0.5)", "conduction_bottom_at": "near k = (0.33, 0.33, 0.44)", "least_direct_gap_eV": 6.19, "least_direct_gap_at": "zone-boundary point k = (0.5, 0.5, 0.5)", "band_gap_with_spin_orbit_eV": 6.15}, "structure": {"cell": {"a": 7.856, "b": 8.049, "c": 8.827, "alpha": 66.28, "beta": 68.69, "gamma": 69.78}, "sites": [["Zn", "1a", 0, 0, 0], ["Zn", "1h", 0.5, 0.5, 0.5], ["Zn", "2i", 0.0296, 0.6649, 0.805], ["Zn", "2i", 0.1719, 0.3056, 0.5836], ["H", "2i", 0.1267, 0.9652, 0.3011], ["H", "2i", 0.1857, 0.0534, 0.4008], ["H", "2i", 0.414, 0.8911, 1.0254], ["P", "2i", 0.3165, 0.2451, 0.8868], ["Se", "2i", 0.214, 0.5683, 0.2175], ["Se", "2i", 0.3406, 0.8431, 0.6905], ["O", "2i", 0.0454, 0.44, 0.3299], ["O", "2i", 0.0604, 0.7769, 0.2354], ["O", "2i", 0.1442, 0.0793, 0.2995], ["O", "2i", 0.1452, 0.8217, 0.865], ["O", "2i", 0.1587, 0.3943, 0.9537], ["O", "2i", 0.264, 0.0571, 0.9588], ["O", "2i", 0.2729, 0.0568, 0.5511], ["O", "2i", 0.2959, 0.7026, 0.6145], ["O", "2i", 0.3098, 0.4908, 0.3855], ["O", "2i", 0.3632, 0.3063, 0.6898], ["O", "2i", 0.4927, 0.2319, 0.9386]], "relaxed_in": "r²SCAN", "starting_structure": "a measured one from the Crystallography Open Database"}, "ground_state": {"method": "r²SCAN", "program": "dft", "energy_above_hull_meV_per_atom": 0, "band_gap_eV": 4.81, "magnetic_order": "none"}, "notes_on_the_results": {"notes": ["The gap with spin–orbit coupling is HSE06's, less the 0.01 eV that the coupling takes from the gap in r²SCAN on this structure."], "on_the_method": {"known_error": "In our tests on 19 crystals other than halides to which it gave over 6 eV, HSE06 missed the measured gap, mostly an edge of absorption, by 0.65 eV on average, and was usually too narrow."}}, "run_times": {"this_property": ["HSE06 single point with band energies (40 atoms, 12 k-points, bands at 8 k-points): 36 s on 16 vCPUs (AMD EPYC).", "r²SCAN+SOC single point with band energies (40 atoms, 3×3×3 k-mesh, with a search for the band edges over many further k-points): 39 s on 16 vCPUs (AMD EPYC).", "Together these used 20 vCPU-minutes.", "Of these, the runs added for a study of the band edges with spin–orbit coupling (methods run: r²SCAN+SOC) used 10 vCPU-minutes.", "A calculation may also rest on runs that weren't added for it."]}}